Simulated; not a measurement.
{"reaction": "AlMe(NH2)2 → Al(NH2)2 + Me", "what": "Loss of Me from diamido(methyl)aluminium as a radical, in the gas", "ligands": {"Me": "methyl", "NH2": "amido"}, "about": "Each species is calculated as one uncharged molecule in vacuum, in its lowest form found, whatever its form in a real solid, liquid or vapour. Molecules are chosen to fill series, and some have never been made.", "series": ["Loss of Me from MMe(NH2)2 as a radical, in the gas", "Loss of X from Al(NH2)2X as a radical, in the gas", "Loss of Me from AlMeZ2 as a radical, in the gas", "Loss of Me from AlMeₙ(NH2)₃₋ₙ as a radical, in the gas"], "method": {"program": "The DFT code, in Gaussian basis sets, with all electrons and scalar relativity (X2C).", "structures": "Shapes, conformers and spins were searched with the learned potential OrbMol-v2. The lowest few of each spin were then relaxed in PBE0-D3(BJ), which also gave the harmonic vibrations. That used x2c-TZVPPall on C and H, and the energies' basis on other atoms.", "energies": "Single points on those structures, each with a search for lower electronic states, in x2c-TZVPPall (quadruple zeta from K on) with added diffuse functions, and with no counterpoise correction. Open shells are unrestricted, and so is a singlet where that lowers it. Each species has the spin that is lowest in ωB97M-V, which is the main method. ωB97M(2) is a double hybrid.", "CCSD(T)": "On restricted Hartree–Fock orbitals, in x2c-TZVPPall, plus MP2's change on going to x2c-QZVPPall with added diffuse functions. Hf to Hg instead have cc-pwCVTZ-PP and cc-pwCVQZ-PP, with core potentials. The valence is correlated, with any shells just under it, and the rest is frozen. It isn't extrapolated to a complete basis.", "thermal_terms": "An ideal gas at 1 bar, of rigid rotors with PBE0-D3(BJ)'s unscaled harmonic vibrations. The entropy of modes under about 100 cm⁻¹ is damped by Grimme's formula. Only one conformer counts, so entropies and free energies of floppy molecules are rough. All the methods share these terms, and the spin–orbit shift.", "charges_and_bond_orders": "Intrinsic charges and spin populations come from the DFT code's own form of intrinsic atomic orbitals, and bond orders are Wiberg–Mayer indices in similar orbitals.", "spin_orbit_coupling": "Only degenerate radicals' first-order lowering is counted, from their PBE0 orbitals, or for a free atom from the DFT code's built-in PBE atom."}, "check_against_measurements": "This reaction counts as unchecked, as the check had too few cases like it. On 36 measured main-group bond enthalpies (nearly all to H, halogens or alkyls, and none of them to Ga or In), ωB97M-V is off by a mean of 10 kJ/mol (3.1%), and passes the marks that were set beforehand.", "check_of_the_search": "Of 139 random reactions that were searched again, with 2.5 times the effort and other random starts, 0 of 263 species and 2 of 32 saddles came out over 4 kJ/mol lower. The largest fall in a barrier was 41 kJ/mol (13%). The reaction enthalpies moved by a mean of 0.1 kJ/mol (0.04%). That leaves out 1 whose repeat hadn't ended.", "products_less_reactants": {"enthalpy_at_298_K_kJ_per_mol": {"ωB97M-V": 369.4, "PBE0-D3(BJ)": 342.1, "r²SCAN-D4": 328.9, "ωB97M(2)": 358.8, "CCSD(T)": 353.4}, "agreement": "The 5 values agree on its sign. They span 41 kJ/mol, or 11% of ωB97M-V's.", "its_parts_kJ_per_mol": {"ωB97M-V electronic energy": 382.9, "spin–orbit shift": 0.0, "PBE0-D3(BJ) zero-point energy": -18.4, "heating to 298 K": 4.9}, "PBE0-D3(BJ)_entropy_at_298_K_J_per_mol_K": 153, "ωB97M-V_Gibbs_energy_at_1_bar_kJ_per_mol": {"298 K": 324, "500 K": 292, "700 K": 260}, "D3(BJ)_dispersion's_part_of_PBE0's_value_kJ_per_mol": 4.4}, "the_broken_bond_in_PBE0-D3(BJ)": {"ligand": "Me", "distances_Å": {"Al–C": 1.948}, "bond_order": 0.82, "relaxed_force_constant_N_per_m": 236, "ligand's_intrinsic_charge_e": -0.39, "ligand's_Bader_charge_e": -0.76, "electronic_energy_to_part_the_unrelaxed_fragments_kJ_per_mol": 394, "their_relaxation_afterwards_kJ_per_mol": {"the rest": 0, "the ligand": -39}}, "ceilings_on_the_rate": {"method": "A rough ceiling, as no path was searched: the equilibrium constant, times the rate at which the two products would rejoin if every collision of hard spheres 5 Å across did so, and at most kT/h. A barrier to rejoining, a change of spin or the need to line up makes the real rate lower, perhaps by powers of ten. It's the forward rate alone, in the high-pressure limit, so a small molecule at a reactor's pressure can be far slower, and a surface far faster. The rates aren't checked against measurements, and an error of 10 kJ/mol changes one 8-fold at 300 °C. The methods share their entropies, whose error can be tenfold too, and isn't in the spread.", "200 °C": {"log10_of_the_rate_per_s": {"ωB97M-V": -22.6, "PBE0-D3(BJ)": -19.6, "r²SCAN-D4": -18.2, "ωB97M(2)": -21.5, "CCSD(T)": -20.9}, "spread_across_methods_in_powers_of_ten": 4.5, "in_ωB97M-V": {"set_by": "the products' parting", "ΔH_kJ_per_mol": 369, "log10_of_the_prefactor_of_exp(−ΔH/RT)_per_s": 18.1}}, "300 °C": {"log10_of_the_rate_per_s": {"ωB97M-V": -15.5, "PBE0-D3(BJ)": -13.0, "r²SCAN-D4": -11.8, "ωB97M(2)": -14.6, "CCSD(T)": -14.1}, "spread_across_methods_in_powers_of_ten": 3.7, "in_ωB97M-V": {"set_by": "the products' parting", "ΔH_kJ_per_mol": 369, "log10_of_the_prefactor_of_exp(−ΔH/RT)_per_s": 18.1}}, "400 °C": {"log10_of_the_rate_per_s": {"ωB97M-V": -10.5, "PBE0-D3(BJ)": -8.4, "r²SCAN-D4": -7.4, "ωB97M(2)": -9.7, "CCSD(T)": -9.3}, "spread_across_methods_in_powers_of_ten": 3.1, "in_ωB97M-V": {"set_by": "the products' parting", "ΔH_kJ_per_mol": 368, "log10_of_the_prefactor_of_exp(−ΔH/RT)_per_s": 18.0}}}, "species": [{"species": "AlMe(NH2)2", "name": "diamido(methyl)aluminium", "formula": "CH7AlN2", "spin": "singlet", "starts_relaxed": {"by the learned potential": 32, "by DFT, until clearly higher": 1}, "in_PBE0-D3(BJ)": {"bonds_to_the_centre": [{"ligand": "Me", "count": 1, "distances_Å": {"Al–C": 1.948}, "bond_order": 0.82, "relaxed_force_constant_N_per_m": 236, "ligand's_intrinsic_charge_e": -0.39}, {"ligand": "NH2", "count": 2, "distances_Å": {"Al–N": 1.773}, "bond_order": 0.91, "relaxed_force_constant_N_per_m": 381, "ligand's_intrinsic_charge_e": -0.43}], "angles_degrees": {"C–Al–N": [121], "N–Al–N": [118]}, "centre's_charge_e": {"intrinsic": 1.24, "Bader": 2.4}, "dipole_moment_D": 0.46, "highest_filled_level_eV": -6.83, "orbital_gap_eV": 6.35, "zero_point_energy_kJ_per_mol": 227.6, "entropy_at_298_K_J_per_mol_K": 339, "strongest_harmonic_infrared_bands_[cm⁻¹,km/mol]": [[366, 290], [813, 190], [872, 214], [1563, 82], [3709, 36]], "atoms_Å": "Al 0.000 0.000 0.000; C -1.658 -0.971 -0.319; H -2.521 -0.424 0.073; H -1.837 -1.121 -1.387; H -1.655 -1.955 0.155; N 1.181 -0.581 1.188; H 1.061 -1.414 1.739; H 2.058 -0.145 1.421; N 0.362 1.493 -0.887; H 1.181 2.066 -0.780; H -0.243 1.894 -1.583"}}, {"species": "Al(NH2)2", "name": "diamidoaluminium", "formula": "H4AlN2", "spin": "doublet", "⟨S²⟩_in_ωB97M-V": 0.751, "starts_relaxed": {"by the learned potential": 32, "by DFT, until clearly higher": 3}, "in_PBE0-D3(BJ)": {"bonds_to_the_centre": [{"ligand": "NH2", "count": 2, "distances_Å": {"Al–N": 1.776}, "bond_order": 0.95, "relaxed_force_constant_N_per_m": 369, "ligand's_intrinsic_charge_e": -0.42}], "angles_degrees": {"N–Al–N": [119]}, "centre's_charge_e": {"intrinsic": 0.85, "Bader": 1.65}, "centre's_intrinsic_spin_population": 0.89, "dipole_moment_D": 0.72, "highest_filled_level_eV": -5.54, "orbital_gap_eV": 3.54, "zero_point_energy_kJ_per_mol": 131.0, "entropy_at_298_K_J_per_mol_K": 298, "strongest_harmonic_infrared_bands_[cm⁻¹,km/mol]": [[302, 230], [365, 75], [757, 118], [848, 138], [1548, 70]], "atoms_Å": "Al 0.000 0.000 0.000; N -0.392 -0.134 -1.727; H 0.275 -0.023 -2.472; H -1.305 -0.333 -2.107; N -1.299 -0.228 1.190; H -2.261 -0.435 0.974; H -1.173 -0.168 2.186"}}, {"species": "Me", "name": "methyl radical", "formula": "CH3", "smiles": "[CH3]", "spin": "doublet", "⟨S²⟩_in_ωB97M-V": 0.753}], "run_times": ["search over shapes, conformers and spins, with the learned potential OrbMol-v2, 3 runs (4 to 11 atoms): 14 to 64 s each on 4 vCPUs (AMD EPYC).", "PBE0-D3(BJ) relaxations and vibrations, in the DFT code, 3 runs (4 to 11 atoms): 14 to 106 s each on 4 vCPUs (AMD EPYC, Intel Xeon).", "single points in four functionals, with PBE0's charges and bond orders, in the DFT code, 3 runs (4 to 11 atoms): 15 to 59 s each on 4 vCPUs (AMD EPYC).", "CCSD(T) in a triple-zeta basis, and MP2 in a quadruple-zeta one, in the DFT code, 2 runs (7 to 11 atoms): 16 to 27 s each on 8 vCPUs (AMD EPYC).", "CCSD(T) in a triple-zeta basis, and MP2 in a quadruple-zeta one, in the DFT code (4 atoms): 4 s on 4 vCPUs (AMD EPYC).", "PBE0-D3(BJ) single points of the two unrelaxed fragments, in the DFT code (7 atoms): 6 s on 4 vCPUs (AMD EPYC)."]}